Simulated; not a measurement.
{"formula": "Tl2RuF6", "space_group": "C2/m", "property": "effective masses", "method": {"name": "r²SCAN without spin–orbit coupling or phonons, as the bare bands' conductivity masses, averaged over each edge's carriers at 300 K", "program": "The DFT code and BoltzTraP2 26.3.1"}, "notes": ["A carrier's mass is the harmonic mean over directions.", "The distance to the next band is the least at one k-point, among the states within 0.1 eV of the edge.", "The masses are averaged over magnetic domains.", "Spin–orbit coupling on its heavy atoms can change the masses markedly.", "The moments are held in their order, which a real crystal may have lost at 300 K. Another order, even of nearly the same energy, can halve or double a heavy mass.", "Values are capped at 50 mₑ. A heavier mass is only rough, and the interpolation's noise can make it far too light.", "The remaining notes are on the crystal's structure and ground state.", "The magnetic orders were compared without spin–orbit coupling, which is strong on Ru, and can change which is lowest.", "r²SCAN can choose the wrong magnetic order, or give one to a crystal that really has none."], "caution": "Some of these results are doubtful; see the notes after them.", "values": {"electron_mass_mₑ": 31, "electron_masses_by_direction_mₑ": {"at 2° from the normal to the bc plane": 17, "along b": 42, "at 2° from c": "over 50"}, "electron_density_of_states_mass_mₑ": 18, "effective_density_of_conduction_states_at_300_K_per_cm3": 1.9e+21, "distance_to_the_next_conduction_band_of_its_spin_eV": 0.01, "hole_mass_mₑ": 26, "hole_masses_by_direction_mₑ": {"at 9° from the normal to the bc plane": 15, "along b": 35, "at 9° from c": 45}, "hole_density_of_states_mass_mₑ": 13, "effective_density_of_valence_states_at_300_K_per_cm3": 1.2e+21, "distance_to_the_next_valence_band_of_its_spin_eV": 0.66}, "structure": {"cell": {"a": 10.15, "b": 6.055, "c": 4.767, "beta": 90.2}, "sites": [["Tl", "4i", 0.3384, 0, 0.2959], ["Ru", "2a", 0, 0, 0], ["F", "4i", 0.1481, 0, 0.7616], ["F", "8j", 0.0858, 0.2354, 0.2132]], "relaxed_in": "r²SCAN", "starting_structure": "a calculated one, made by putting other elements into a structure from the Materials Project or the Crystallography Open Database and relaxing it with the learned potential PET-OMat"}, "ground_state": {"method": "r²SCAN", "program": "dft", "energy_above_hull_meV_per_atom": 0, "magnetic_order": "antiferromagnetic", "kind_of_order_is_decided_in_this_method": false}, "notes_on_the_results": {"notes": ["Electrons: 17.1 mₑ at 2° from the normal to the bc plane, 41.8 along b and 71 at 2° from c, with a harmonic mean of 31.1. Their density-of-states mass, with all bands and valleys, is 17.7 mₑ. At the edge's own wavevector, the next band of its spin lies 0.10 eV higher. Among the states within 0.1 eV of the edge, that vertical distance falls to about 0.01 eV.", "The gap of these bands, 0.66 eV, is well under HSE06's, 2.44, so their edges may be other states than the real ones, or have other shapes.", "The magnetic cell is twice as large as the crystal's primitive cell. That folds the bands, so the next band can be the same one, brought from another wavevector.", "The remaining notes are on the crystal's structure and ground state.", "The crystal's relaxation began in space group P-3m1 with 9 atoms in the primitive cell, and didn't keep that symmetry.", "The magnetic order is undecided, since the lowest states are too close to rank with confidence.", "Without a U, the gap in r²SCAN of a compound with moments on an open d shell can be several times too narrow."], "on_the_method": {"known_error": "We have no test on magnets or on bands as narrow as its electrons' and holes', whose masses depend strongly on the functional, and whose real carriers often hop as small polarons."}}, "run_times": {"this_property": ["r²SCAN single point with band energies, 4 runs (18 atoms, 128 k-points, spin-polarised): from 48 s (bands at 91 k-points) to 1.7 min (bands at 320 k-points) on 16 vCPUs (Intel Xeon), summing to 5.0 min.", "BoltzTraP2, band interpolation and Boltzmann transport (18 atoms, 6 bands, 210 irreducible k-points): 3 s on 4 vCPUs (AMD EPYC).", "Together these used 81 vCPU-minutes."]}}